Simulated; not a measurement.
{"formula": "TaS2Br2", "space_group": "P-1", "property": "refractive index and optical absorption", "method": {"name": "r²SCAN+rVV10 by independent particles, moved to HSE06's gap, without excitons, local fields, phonons or spin–orbit coupling", "program": "dft", "known_error": "In our tests on 54 crystals with direct gaps over 1.2 eV, it missed the refractive index measured below the gap by 3% on average, while Abbe numbers were about a quarter too high, and absorption near the edge was often only half the measured."}, "notes": ["Local fields would lower the index and the absorption most for light polarised perpendicular to its layers. In our tests on four layered semiconductors, that index less the one within the layers was 0.2 to 0.6 too high, so a large birefringence may be half the real one, and a small one many times too small or of the wrong sign.", "The onsets share the error of HSE06's gap. We have no test on such crystals, and in our tests on other compounds of early transition metals HSE06 was usually wider than the measured gap, mostly an edge of absorption, by 0.4 to 1.0 eV.", "Coordinates of k are in the reciprocal axes of the conventional cell.", "The remaining notes are on the crystal's structure and ground state.", "The gap in r²SCAN+rVV10 is typically 20 to 30% too narrow, by our tests."], "values": {"refractive_index_at_long_wavelengths": 2.4, "electronic_permittivity": 5.78, "refractive_index_at_589_nm": 2.54, "refractive_index_at_589_nm_by_polarisation": {"at 16° from c": 2.4, "at 56° from b": 2.57, "at 26° from a": 2.64}, "birefringence_at_long_wavelengths": 0.175, "birefringence_at_589_nm": 0.234, "abbe_number": null, "onset_of_direct_absorption_at_1_per_μm_eV": 2.62, "onset_above_band_gap_eV": 0.22, "onset_of_direct_absorption_at_10_per_μm_eV": 4.0, "direct_absorption_at_589_nm_per_μm": 0, "efficiency_of_an_ideal_solar_cell_0.5_μm_thick_by_direct_absorption_percent": 8.9}, "structure": {"cell": {"a": 6.542, "b": 6.549, "c": 7.273, "alpha": 90.3, "beta": 112.22, "gamma": 119.63}, "sites": [["Ta", "2i", 0.1261, 0.3762, 0.0008], ["S", "2i", 0.1466, 0.562, 0.312], ["S", "2i", 0.2038, 0.741, 0.8666], ["Br", "2i", 0.2402, 0.0835, 0.2337], ["Br", "2i", 0.3495, 0.3229, 0.7661]], "relaxed_in": "r²SCAN+rVV10", "starting_structure": "a calculated one, made by putting other elements into a structure from the Materials Project or the Crystallography Open Database and relaxing it with the learned potential PET-OMat"}, "ground_state": {"method": "r²SCAN+rVV10", "program": "dft", "energy_above_hull_meV_per_atom": 22, "magnetic_order": "none"}, "notes_on_the_results": {"notes": ["Every transition is moved up by 0.71 eV, which makes the least direct gap 2.46 eV, as in HSE06. The band gap in HSE06 is 2.40 eV, and without phonons nothing is absorbed between the two.", "The transition across r²SCAN+rVV10's least direct gap, at a point near k = (−0.54, 0.5, 0.46), is weak: its Kane energy 2|p|²/m is 0.01 eV, as a mean over polarisations. The first transition at that point whose mean Kane energy is 1 eV or more lies 1.64 eV higher.", "Some polarisation reaches 1 per μm at 2.52 eV, and each has done so by 2.84 eV. But they don't all reach it at once until 3.06 eV.", "Up to 9 eV, the mean ε₂, smoothed by 0.1 eV, has peaks of 6.8 at 4.3 eV, 8.4 at 5.6 eV and 8.4 at 6.4 eV.", "The mean index rises by 0.1387 from 656 to 486 nm, for an Abbe number of 11.1, which doesn't count, since the crystal absorbs at or near those wavelengths.", "Sunlight (AM1.5G) offers 7.5 mA/cm² above the band gap of 2.40 eV, of which a film 500 nm thick on a mirror, with no reflection at its front, absorbs 4.6 by direct transitions. With only the radiative loss of a perfect absorber with that gap, a film's efficiency would be 8.9%."]}, "run_times": {"this_property": ["HSE06 single point with band energies (10 atoms, 48 k-points, bands at 7 k-points): 11 s on 16 vCPUs (AMD EPYC).", "r²SCAN+rVV10 single point with independent-particle optics (10 atoms, 80 k-points, 94 bands, k·p interpolation between the k-points): 49 s on 4 vCPUs (AMD EPYC).", "r²SCAN+rVV10 single point with independent-particle optics (10 atoms, 80 k-points, 1 k-point for the optics, 28 empty bands): 27 s on 4 vCPUs (AMD EPYC).", "Together these used 8.0 vCPU-minutes."]}}